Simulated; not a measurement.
{"formula": "YTi2Pt2", "space_group": "I4/mmm", "property": "relaxed structure and formation energy", "method": {"name": "r²SCAN", "program": "dft", "known_error": "On alloys and other crystals with few anions or none in our tests, it missed measured formation enthalpies by 0.05 eV per atom and volumes by 1.5% on average. Its competing phases and elements may have used any of our builds. Put on one zero, their energies agreed within 0.13 meV per atom in nine of ten, but about one magnetic run in fifty ended in another state."}, "notes": ["A learned potential took the relaxation's first steps, and DFT finished it. No distortion of lower symmetry was looked for, except any that an order of spins or orbitals brings, so the crystal may be unstable against one.", "The values with spin–orbit coupling rest on a further run, with no atom moved. All the others leave it out.", "The hull is built from a list of measured and predicted phases of these elements, in the same method. Most of those were relaxed by a learned potential and then loosely by DFT, which in a few left the potential's cell as it was.", "In our tests the cohesive energies of 22 transition metals missed by 0.4 eV per atom on average, and a compound carries its elements' errors in proportion.", "The states at the Fermi level are averaged over about 0.1 eV.", "The formation energy is relative to hcp Y (ferromagnetic in r²SCAN, unlike the real metal; the moments lower that metal by about 40 meV per Y atom), ω-Ti (lower in r²SCAN than its usual form) and fcc Pt.", "Our list of phases has no other structure of this formula, so none was compared."], "structure": {"cell": {"a": 4.328, "c": 10.568}, "sites": [["Y", "2a", 0, 0, 0], ["Ti", "4d", 0, 0.5, 0.25], ["Pt", "4e", 0, 0, 0.3761]], "relaxed_in": "r²SCAN", "before_relaxation": {"source": "a calculated one from the Alexandria database", "space_group": "I4/mmm", "cell": {"a": 4.347, "c": 10.601}, "sites": [["Y", "2a", 0, 0, 0], ["Ti", "4d", 0, 0.5, 0.25], ["Pt", "4e", 0, 0, 0.3759]]}}, "values": {"formation_energy_eV_per_atom": -0.973, "energy_above_hull_meV_per_atom": 53, "cohesive_energy_eV_per_atom": 5.94, "band_gap_eV": 0.0, "states_at_fermi_level_per_eV_per_atom": 0.76, "unenhanced_sommerfeld_coefficient_mJ_per_K2_per_mol_of_atoms": 1.78, "density_g_per_cm3": 9.64, "volume_Å3_per_atom": 19.79, "magnetic_order": "none", "formation_energy_with_spin_orbit_eV_per_atom": -0.977, "band_gap_with_spin_orbit_eV": 0.0, "states_at_fermi_level_with_spin_orbit_per_eV_per_atom": 0.77, "dimensions_of_bonding": 3, "is_polar": false, "nearest_neighbours_Å": {"Ti–Pt": 2.54, "Y–Pt": 3.33}, "neighbours": {"Y": "8 Pt at 3.33 Å and 8 Ti at 3.42 Å", "Ti": "4 Pt at 2.54 Å, 4 Ti at 3.06 Å and 4 Y at 3.42 Å [distorted cuboctahedron]", "Pt": "4 Ti at 2.54 Å, 1 Pt at 2.62 Å and 4 Y at 3.33 Å"}, "lowest_mixture_of_other_formulas": [{"formula": "Ti5Pt3", "space_group": "P-4m2", "share_of_atoms": 0.4, "formation_energy_eV_per_atom": -0.866, "structure_is_by_analogy": true}, {"formula": "YPt", "space_group": "Pnma", "share_of_atoms": 0.4, "formation_energy_eV_per_atom": -1.351, "structure_is_from": "the Materials Project"}, {"formula": "Ti3Pt", "space_group": "Pm-3n", "share_of_atoms": 0.2, "formation_energy_eV_per_atom": -0.694, "structure_is_from": "the Materials Project"}], "energy_above_that_mixture_meV_per_atom": 53}, "notes_on_the_results": {"notes": ["No lower state came from starting with parallel or opposed spins."]}, "run_times": {"relaxation_and_ground_state": ["The learned potential PET-MAD, first guess at the structure, which DFT may not use (5 atoms): 10 s on 4 vCPUs (AMD EPYC).", "r²SCAN single point, 13 runs: from 7 s (5 atoms, 512 k-points, light settings) to 26 s (10 atoms, 256 k-points, spin-polarised, light settings) on 4 vCPUs (AMD EPYC), summing to 2.9 min.", "r²SCAN single point (10 atoms, 256 k-points, spin-polarised, light settings): 13 s on 16 vCPUs (AMD EPYC).", "r²SCAN relaxation (5 atoms, 400 k-points, 6 steps): 14 s on 4 vCPUs (AMD EPYC).", "r²SCAN single point with band energies (5 atoms, 512 k-points, bands at 199 k-points): 13 s on 4 vCPUs (AMD EPYC).", "r²SCAN single point with density of states (5 atoms, 243 k-points, 1,944-point k-mesh for the density of states): 9 s on 4 vCPUs (AMD EPYC).", "r²SCAN+SOC single point with density of states (5 atoms, 243 k-points, 1,944-point k-mesh for the density of states): 14 s on 16 vCPUs (AMD EPYC).", "Together these used 22 vCPU-minutes."]}}